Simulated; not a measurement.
{"series": "Exchange of hydroxide, oxide or water for HF, to give M(IV) with 6 × fluoride, at a net charge of −2", "what_changes": "the element M", "about": "These values are gathered from the members' own records, and the series may have further members that aren't given here. A pair of members is compared in the methods that have both. The methods disagree on it if two put it in opposite orders, each by more than any stated margin, and it's otherwise too close to tell if one is within that margin. Signs are counted likewise. A percentage is null where the mean size is within the margin. Agreement between methods doesn't show that they're right.", "quantities": [{"quantity": "log₁₀ K of exchange, with 12 outer waters", "methods_and_checks": ["Single points in def2-TZVPD and SMD water, with any CCSD(T) in a local approximation (DLPNO) and near its basis limit, on B3LYP-D4's structures and vibrations of the lowest forms that a learned potential proposed, at 25 °C. Any CCSD(T) has ωB97M-V's outer waters. All methods share their arrangements, which scatter by about 6 kJ/mol a solute, so small differences between members may be chance. We found too few measured constants of this sort to check it. As a rough guide, this is the check of our binding constants. Against 553 binding constants that were measured, or follow from measured constants, ωB97M-V's values with 12 outer waters were 2.5 powers of ten off on average (50% of their mean size), with a mean error of +1.8.", {"for": ["Ti"], "about": "The local approximation can err more for a metal's oxo ions than for other species. On seven such reactions it was within 0.04 eV of canonical CCSD(T) for four, and off by 1.0, 2.2 and 2.3 powers of ten for the rest, the last being for HMnO₄'s pKa with no outer waters, which it puts at −2.0 against the canonical −4.3 (about 50% off)."}], "members": [{"member": "Si", "note": "[SiF₅(OH)]²⁻ + HF ⇌ [SiF₆]²⁻ + H₂O.", "ωB97M-V": 4.7, "PBE0-D3(BJ)": 5.2, "r²SCAN-D4": 3.6, "CCSD(T)": 4.9}, {"member": "Ti", "note": "[TiF₅(OH)]²⁻ + HF ⇌ [TiF₆]²⁻ + H₂O.", "ωB97M-V": 6.2, "PBE0-D3(BJ)": 5.6, "r²SCAN-D4": 4.9, "CCSD(T)": 5.9}, {"member": "Ge", "note": "[GeF₅(OH)]²⁻ + HF ⇌ [GeF₆]²⁻ + H₂O.", "ωB97M-V": 4.6, "PBE0-D3(BJ)": 4.1, "r²SCAN-D4": 3.4, "CCSD(T)": 4.4}, {"member": "Sn", "note": "[SnF₅(OH)]²⁻ + HF ⇌ [SnF₆]²⁻ + H₂O.", "ωB97M-V": 2.9, "PBE0-D3(BJ)": 1.9, "r²SCAN-D4": 1.4, "CCSD(T)": 2.8}, {"member": "Hf", "note": "[HfF₅(OH)]²⁻ + HF ⇌ [HfF₆]²⁻ + H₂O.", "ωB97M-V": 6.8, "PBE0-D3(BJ)": 6.2, "r²SCAN-D4": 5.5, "CCSD(T)": 6.9}], "agreement": {"margin": 0.5, "all methods": {"on_each_member's_sign": {"agree": 5, "disagree": 0}, "on_each_pair's_order": {"agree": 8, "disagree": 0, "too_close_to_tell": 2}}, "PBE0-D3(BJ) against ωB97M-V": {"on_each_member's_sign": {"agree": 5, "disagree": 0}, "on_each_pair's_order": {"agree": 8, "disagree": 0, "too_close_to_tell": 2}, "mean_difference": -0.44, "mean_absolute_difference_as_percent_of_the_mean_size": 12.7, "mean_absolute_difference_in_changes_between_members_as_percent_of_their_mean_size": 33.0}, "r²SCAN-D4 against ωB97M-V": {"on_each_member's_sign": {"agree": 5, "disagree": 0}, "on_each_pair's_order": {"agree": 9, "disagree": 0, "too_close_to_tell": 1}, "mean_difference": -1.28, "mean_absolute_difference_as_percent_of_the_mean_size": 25.4, "mean_absolute_difference_in_changes_between_members_as_percent_of_their_mean_size": 9.6}, "CCSD(T) against ωB97M-V": {"on_each_member's_sign": {"agree": 5, "disagree": 0}, "on_each_pair's_order": {"agree": 9, "disagree": 0, "too_close_to_tell": 1}, "mean_difference": -0.06, "mean_absolute_difference_as_percent_of_the_mean_size": 3.6, "mean_absolute_difference_in_changes_between_members_as_percent_of_their_mean_size": 13.8}}}, {"quantity": "log₁₀ K of exchange, with no outer waters", "methods_and_checks": ["Single points in def2-TZVPD and SMD water, with any CCSD(T) in a local approximation (DLPNO) and near its basis limit, on B3LYP-D4's structures and vibrations of the lowest forms that a learned potential proposed, at 25 °C. Each species' form was chosen by ωB97M-V, allowing for outer waters, and so needn't be its lowest without them, or in another method. We found too few measured constants of this sort to check it. As a rough guide, this is the check of our binding constants. Against 553 binding constants that were measured, or follow from measured constants, ωB97M-V's values with no outer waters were 9.3 powers of ten off on average (185% of their mean size), with a mean error of +9.3.", {"for": ["Ti"], "about": "The local approximation can err more for a metal's oxo ions than for other species. On seven such reactions it was within 0.04 eV of canonical CCSD(T) for four, and off by 1.0, 2.2 and 2.3 powers of ten for the rest, the last being for HMnO₄'s pKa with no outer waters, which it puts at −2.0 against the canonical −4.3 (about 50% off)."}], "members": [{"member": "Si", "note": "[SiF₅(OH)]²⁻ + HF ⇌ [SiF₆]²⁻ + H₂O.", "ωB97M-V": 11.2, "PBE0-D3(BJ)": 11.2, "r²SCAN-D4": 11.6, "LC-ωPBE-D3(BJ)": 11.2, "CCSD(T)": 11.4}, {"member": "Ti", "note": "[TiF₅(OH)]²⁻ + HF ⇌ [TiF₆]²⁻ + H₂O.", "ωB97M-V": 11.0, "PBE0-D3(BJ)": 11.0, "r²SCAN-D4": 11.5, "LC-ωPBE-D3(BJ)": 11.6, "CCSD(T)": 10.6}, {"member": "Ge", "note": "[GeF₅(OH)]²⁻ + HF ⇌ [GeF₆]²⁻ + H₂O.", "ωB97M-V": 8.4, "PBE0-D3(BJ)": 8.4, "r²SCAN-D4": 8.9, "LC-ωPBE-D3(BJ)": 8.6, "CCSD(T)": 8.2}, {"member": "Sn", "note": "[SnF₅(OH)]²⁻ + HF ⇌ [SnF₆]²⁻ + H₂O.", "ωB97M-V": 7.7, "PBE0-D3(BJ)": 7.7, "r²SCAN-D4": 8.1, "LC-ωPBE-D3(BJ)": 8.1, "CCSD(T)": 7.6}, {"member": "Hf", "note": "[HfF₅(OH)]²⁻ + HF ⇌ [HfF₆]²⁻ + H₂O.", "ωB97M-V": 11.5, "PBE0-D3(BJ)": 11.5, "r²SCAN-D4": 12.0, "LC-ωPBE-D3(BJ)": 12.0, "CCSD(T)": 11.6}], "agreement": {"margin": 0.5, "all methods": {"on_each_member's_sign": {"agree": 5, "disagree": 0}, "on_each_pair's_order": {"agree": 6, "disagree": 0, "too_close_to_tell": 4}}, "PBE0-D3(BJ) against ωB97M-V": {"on_each_member's_sign": {"agree": 5, "disagree": 0}, "on_each_pair's_order": {"agree": 7, "disagree": 0, "too_close_to_tell": 3}, "mean_difference": 0.0, "mean_absolute_difference_as_percent_of_the_mean_size": 0.0, "mean_absolute_difference_in_changes_between_members_as_percent_of_their_mean_size": 0.0}, "r²SCAN-D4 against ωB97M-V": {"on_each_member's_sign": {"agree": 5, "disagree": 0}, "on_each_pair's_order": {"agree": 7, "disagree": 0, "too_close_to_tell": 3}, "mean_difference": 0.46, "mean_absolute_difference_as_percent_of_the_mean_size": 4.6, "mean_absolute_difference_in_changes_between_members_as_percent_of_their_mean_size": 2.9}, "LC-ωPBE-D3(BJ) against ωB97M-V": {"on_each_member's_sign": {"agree": 5, "disagree": 0}, "on_each_pair's_order": {"agree": 6, "disagree": 0, "too_close_to_tell": 4}, "mean_difference": 0.34, "mean_absolute_difference_as_percent_of_the_mean_size": 3.4, "mean_absolute_difference_in_changes_between_members_as_percent_of_their_mean_size": 14.4}, "CCSD(T) against ωB97M-V": {"on_each_member's_sign": {"agree": 5, "disagree": 0}, "on_each_pair's_order": {"agree": 7, "disagree": 0, "too_close_to_tell": 3}, "mean_difference": -0.08, "mean_absolute_difference_as_percent_of_the_mean_size": 2.0, "mean_absolute_difference_in_changes_between_members_as_percent_of_their_mean_size": 14.4}}}, {"quantity": "the product's shortest bond from the centre to that ligand, in Å", "methods_and_checks": ["B3LYP-D4 in C-PCM water, with no outer waters. Each species' form was chosen by ωB97M-V, allowing for outer waters, and so needn't be its lowest without them, or in another method."], "members": [{"member": "Si", "note": "In [SiF₆]²⁻.", "B3LYP-D4": 1.713}, {"member": "Ti", "note": "In [TiF₆]²⁻.", "B3LYP-D4": 1.883}, {"member": "Ge", "note": "In [GeF₆]²⁻.", "B3LYP-D4": 1.834}, {"member": "Sn", "note": "In [SnF₆]²⁻.", "B3LYP-D4": 2.006}, {"member": "Hf", "note": "In [HfF₆]²⁻.", "B3LYP-D4": 2.032}]}]}